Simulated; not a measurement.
{"formula": "Tl3HoAs2O6", "space_group": "P-3m1", "property": "relaxed structure and formation energy", "method": {"name": "r²SCAN", "program": "our DFT code", "known_error": "On compounds of trivalent lanthanides with 4f in the core in our tests, it missed measured volumes by 1.5% and five formation enthalpies by 0.1 eV per atom on average. Its competing phases and elements may have used any of our builds. Put on one zero, their energies agreed within 0.13 meV per atom in nine of ten, but about one magnetic run in fifty ended in another state."}, "notes": ["A learned potential took the relaxation's first steps, and DFT finished it. No distortion of lower symmetry was looked for, except any that an order of spins or orbitals brings, so the crystal may be unstable against one.", "The values with spin–orbit coupling rest on a further run, with no atom moved. All the others leave it out. In our tests on six compounds, our DFT code and VASP differed by 0.01 eV per atom on average in the coupling's effect on the formation energy.", "The hull is built from a list of measured and predicted phases of these elements, in the same method. Most of those were relaxed by a learned potential and then loosely by DFT, which in a few left the potential's cell as it was.", "A label such as Tl1 counts that element's sites, in the structure's order.", "Our list of phases has no other structure of this formula, so none was compared.", "Ho is calculated as trivalent, with its 4f electrons held in the core, so their moment and levels are left out. Its PAW file is pslibrary's, regenerated with an added f projector that was set by agreement with VASP.", "Holding 4f in the core leaves false steps in formation energy from one lanthanide to the next. In our tests against measurement, and relative to La₂O₃, the sesquioxides in plain r²SCAN are bound too weakly by 0.4 eV for each Pr, 0.25 for Nd and 0.1 for Sm, and too strongly by up to 0.1 for Tb to Er and 0.2 for Tm. Gd's and Lu's, with 4f in the valence, are 0.15 and 0.2 too weak on that scale. The steps are smaller in alloys. The energy above the hull mostly cancels these steps. A frozen 4f shell overstates the lanthanides' contraction. In our r²SCAN tests against measured cells, insulators' volumes were typically 2% too large with Pr or Nd and 1 to 2% too small with Dy to Tm, against 0.5% too large with Y, La or Lu.", "The gap in r²SCAN is usually too narrow, but the 4f levels that are left out, above all Pr's and Tb's, can really lie inside a wide gap, and make the real one narrower still.", "With spin–orbit coupling a gap in r²SCAN is usually too narrow, so it needn't be nearer the real one than the gap without.", "Its values with spin–orbit coupling are our DFT code's without it, plus the changes that VASP finds in r²SCAN, since our DFT code can't add it with our PAW files that hold 4f electrons in the core."], "values": {"formation_energy_eV_per_atom": -1.712, "energy_above_hull_meV_per_atom": 14, "band_gap_eV": 2.92, "gap_is_direct": false, "least_direct_gap_eV": 2.95, "density_g_per_cm3": 7.73, "volume_Å3_per_atom": 18.32, "magnetic_order_without_4f_moments": "none", "formation_energy_with_spin_orbit_eV_per_atom": -1.674, "band_gap_with_spin_orbit_eV": 2.65, "least_direct_gap_with_spin_orbit_eV": 2.77, "dimensions_of_bonding": 3, "is_polar": false, "nearest_neighbours_Å": {"As–O": 1.77, "Ho–O": 2.24, "Tl–O": 2.96}, "neighbours": {"Tl1": "6 O at 2.99 Å", "Tl2": "9 O (6 at 2.96 and 3 at 3.01 Å)", "Ho": "6 O at 2.24 Å [HoO₆ octahedron]", "As": "3 O at 1.77 Å [AsO₃ trigonal pyramid]", "O": "1 As at 1.77 Å, 1 Ho at 2.24 Å and 4 Tl (2 at 2.96, 1 at 2.99 and 1 at 3.01 Å)"}, "shortest_distances_of_other_pairs_Å": {"Tl–Ho": 3.63}, "lowest_mixture_of_other_formulas": [{"formula": "HoAsO4", "space_group": "I4_1/amd", "share_of_atoms": 0.5, "formation_energy_eV_per_atom": -2.651, "structure_is_from": "the Materials Project"}, {"formula": "Tl3AsO4", "space_group": "P6_3", "share_of_atoms": 0.333, "formation_energy_eV_per_atom": -1.187, "structure_is_from": "the Materials Project"}, {"formula": "Tl2As", "space_group": "C2/m", "share_of_atoms": 0.125, "formation_energy_eV_per_atom": -0.037, "structure_is_by_analogy": true}, {"formula": "Tl", "share_of_atoms": 0.042}], "energy_above_that_mixture_meV_per_atom": 14}, "structure": {"cell": {"a": 5.913, "c": 7.261}, "sites": [["Tl", "1a", 0, 0, 0], ["Tl", "2d", "1/3", "2/3", 0.3214], ["Ho", "1b", 0, 0, 0.5], ["As", "2d", "1/3", "2/3", 0.7876], ["O", "6i", 0.1803, 0.8197, 0.6753]], "relaxed_in": "r²SCAN", "before_relaxation": {"source": "a calculated one from the Alexandria database", "space_group": "P-3m1", "cell": {"a": 6, "c": 7.356}, "sites": [["Tl", "1a", 0, 0, 0], ["Tl", "2d", "1/3", "2/3", 0.3205], ["Ho", "1b", 0, 0, 0.5], ["As", "2d", "1/3", "2/3", 0.787], ["O", "6i", 0.1791, 0.8209, 0.6756]]}}, "notes_on_the_results": {"notes": ["Through its 6 O, Tl1 shares faces with 2 Ho, edges with 6 Tl, and corners with 6 Tl (Tl–O–Tl 173°) and 6 As. Through its 9 O, Tl2 shares faces with 3 Tl, 3 Ho and 1 As, edges with 3 Tl and 3 As, and corners with 9 Tl. Through its 6 O, Ho shares faces with 8 Tl, and corners with 6 As. Through its 3 O, As shares a face with 1 Tl, edges with 3 Tl, and corners with 3 Tl and 3 Ho.", "The formation energy is relative to hcp Tl, hcp Ho (taken without spin, though weak 5d moments would lower that metal by about 20 meV per atom in r²SCAN with 4f frozen), black As (not its usual form) and O₂ molecules.", "The relaxed crystal is itself among the listed phases, one from Alexandria.", "No moments survive from a start with parallel spins.", "The band gap is indirect, from M to L. The least direct gap lies at M.", "In VASP's r²SCAN, the gap with spin–orbit coupling is 2.65 eV, against 2.92 eV without it. Its band edges weren't searched for again with spin–orbit coupling, so its gap with that may be too wide."]}, "run_times": {"relaxation_and_ground_state": ["The learned potential PET-OMat, first guess at the structure, which DFT may not use (12 atoms): 7 s on 4 vCPUs (Intel Xeon).", "Our DFT code, r²SCAN single point, 2 runs (12 atoms): 11 s (4×4×4 k-mesh, spin-polarised) and 12 s (240 k-points) on 4 vCPUs (Intel Xeon).", "Our DFT code, r²SCAN relaxation (12 atoms, 4×4×4 k-mesh, 5 steps): 13 s on 4 vCPUs (Intel Xeon).", "Our DFT code, r²SCAN single point with band energies, 2 runs (12 atoms, 4×4×4 k-mesh): 10 s (bands at 12 k-points) and 15 s (bands at 38 k-points) on 4 vCPUs (Intel Xeon)."]}}